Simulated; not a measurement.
{"formula": "BeO", "space_group": "P6_3mc", "property": "sound speeds, the Debye temperature, and rough estimates of the thermal conductivity", "method": {"name": "Christoffel's equation for sound, starting from the crystal as relaxed in r²SCAN", "program": "VASP 6.6.1", "run_in": "r²SCAN", "by_quantity": ["Debye temperature, longitudinal speed of sound, transverse speed of sound: r²SCAN, from the elastic constants"], "in_general": "The elastic constants, from strained cells in the ground state's own method, give the speeds and the Debye temperature. Cahill's model gives the conductivity of a glass, and Slack's formula a rough one for the crystal, with no scattering calculated and the anharmonicity guessed from Poisson's ratio. In our test on 51 measured crystals, with r²SCAN's elastic constants, Slack's was typically off by a factor of 2.6, either way. The ground state's own program gives the stresses. Our own scripts fit the elastic constants to them, and apply the published formulas."}, "structure": {"cell": {"a": 2.695, "c": 4.375}, "sites": [["Be", "2b", "1/3", "2/3", 0], ["O", "2b", "1/3", "2/3", 0.3779]], "relaxed_in": "r²SCAN", "starting_structure": "a measured one from the Crystallography Open Database"}, "values": {"longitudinal_sound_speed_of_a_polycrystal_in_km/s": 12.07, "shear_sound_speed_of_a_polycrystal_in_km/s": 7.39, "Debye_mean_of_the_sound_speeds_in_km/s": 8.15, "highest_sound_speed_in_any_direction_in_km/s": 12.75, "lowest_sound_speed_in_any_direction_in_km/s": 6.97, "acoustic_impedance_of_a_polycrystal_in_MRayl": 36.5, "Debye_temperature_from_the_elastic_constants_in_K": 1276, "least_lattice_thermal_conductivity_at_300_K_by_Cahill's_model_in_W/(m_K)": 1.95, "lattice_thermal_conductivity_at_300_K_by_Slack's_formula_in_W/(m_K)": 130.2}, "notes_on_the_results": {"notes": ["Sound, from the elastic constants by VASP's r²SCAN: in a polycrystal 12.07 km/s lengthwise and 7.39 in shear, from a bulk modulus of 220 GPa, a shear modulus of 165 GPa and a density of 3.02 g/cm³. Its acoustic impedance is 36.5 MRayl.", "The three waves' speeds in km/s are 12.27, 7.45 and 6.97 along a; 12.75, 6.97 and 6.97 along c. Over all directions they range from 6.97 to 12.75.", "Debye temperature: 1276 K, from a mean speed of 8.15 km/s, which is over the single crystal's directions and weights the slowest waves most.", "Cahill's model gives 1.95 W/(m K) at 300 K for the conductivity that its lattice would have as a glass, which is roughly the least that it could have.", "Slack's formula gives 130 W/(m K) at 300 K, for 4 atoms in the primitive cell and a Grüneisen parameter of 1.29, which is only guessed from Poisson's ratio, 0.20. No scattering of phonons was calculated."]}, "run_times": {"this_calculation": ["The learned potential PET-OMat, finite-difference Hessian to precondition DFT's relaxation, 4 runs (4 atoms): 9 to 10 s each on 4 vCPUs (AMD EPYC), summing to 37 s.", "VASP, r²SCAN relaxation in a fixed cell for the elastic constants, 4 runs (4 atoms, 847 k-points): from 56 s (2 steps) to 2.9 min (3 steps) on 4 vCPUs (AMD EPYC), summing to 7.5 min.", "Together these used 33 vCPU-minutes."]}}